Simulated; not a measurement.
{"formula": "La3TaO7", "space_group": "Cmcm", "property": "point defect", "of": {"defect": "O vacancy", "site": ["O", "16h", 0.1242, 0.315, 0.533]}, "method": {"name": "HSE06 supercell at one k-point, with the atoms held where r²SCAN left them after a search in PBEsol, and corrected for its size", "program": "VASP 6.6.1, with our DFT code for the band gap and the permittivities, and pydefect 0.10.1 for the correction", "known_error": "Seven anion vacancies' levels were 0.5 eV from measured ones on average."}, "notes": ["Only the nearest neighbours are listed, so longer bonds may be left out.", "In such a compound of Ta, HSE06's gap may be too wide as well as too narrow, and the levels' depths err with it.", "The remaining notes are on the crystal's structure and ground state.", "In a wide-gap oxide of Ti, V, Nb, Ta, Mo or W, the gap in r²SCAN is typically 0 to 15% below the measured edge of absorption, by our tests."], "caution": "Some of these results are doubtful; see the notes after them.", "values": {"host_band_gap_eV": 5.0, "stable_charges": null, "transition_levels": [{"charges": "+2/+1", "above_valence_band_eV": 4.22, "below_conduction_band_eV": 0.78}, {"charges": "+1/-1", "above_valence_band_eV": null, "below_conduction_band_eV": null}, {"charges": "-1/-2", "above_valence_band_eV": 4.97, "below_conduction_band_eV": 0.03}]}, "structure": {"cell": {"a": 11.198, "b": 7.58, "c": 7.778}, "sites": [["La", "4a", 0, 0, 0], ["La", "8g", 0.227, 0.2982, 0.25], ["Ta", "4b", 0, 0.5, 0], ["O", "4c", 0, 0.4375, 0.25], ["O", "8g", 0.1301, 0.0246, 0.25], ["O", "16h", 0.1242, 0.315, 0.533]], "relaxed_in": "r²SCAN", "starting_structure": "a calculated one from the Materials Project"}, "ground_state": {"method": "r²SCAN", "program": "our DFT code", "energy_above_hull_meV_per_atom": 0, "magnetic_order": "none"}, "notes_on_the_results": {"notes": ["By its imaginary polar vibration the perfect crystal would distort at 0 K, and these numbers are for the undistorted form.", "Charges from +2 to −2 were calculated, in a supercell of 66 atoms whose images lie 10.3 Å apart. There, at one mean-value k-point, away from Γ, VASP relaxed 13 defect structures with PBEsol, and then, with r²SCAN, the best at each charge that the defect held. A relaxation stops, often at its first step in the second functional, once it is predicted to gain under 4 meV more in the first or 8 meV in the second, and that gain is counted. One that runs out of steps may have up to 50 meV left. The size correction (after Kumagai and Oba) uses a static permittivity taken as 29 to over 200 by axis. In our DFT code's perturbation theory with r²SCAN a polar vibration is imaginary, at 32i cm⁻¹, so the crystal has no static permittivity of its own, and that vibration is taken as real and very soft. Of three sites it is on the one that is lowest at a charge of +2, by 0.58 and 1.37 eV in PBEsol. Its other charges were started only there, and on another site its levels may differ.", "VASP then ran HSE06 on five of the defect's structures and on the perfect cell, with the atoms held. Those are the states that were stable in r²SCAN or might become so, and the hybrid hasn't tested any other charge. The valence-band top is the perfect cell's highest level, moved by r²SCAN's step from its k-point to the true top, and the gap of 5.0 eV is HSE06's by our DFT code. These values leave out spin–orbit coupling, which narrows the ground state's gap by 0.03 eV.", "At a charge of 0 it was run only without spin, between two states that have spin. So a lower state there may have been missed, and the level that skips it isn't settled.", "As the Fermi level rises through the gap, the defect's charge seems to go from +2 to +1, then −1, then −2. (+2/+1) lies 4.22 eV above the valence-band top and 0.78 eV below the conduction-band bottom. (+1/−1) isn't settled, and came out 4.45 eV above the valence-band top and 0.55 eV below the conduction-band bottom. It takes more than one electron at once, but there the charge 0 lies 0.02 eV higher, so near that a negative U isn't shown. (−1/−2) lies 4.97 eV above the valence-band top and 0.03 eV below the conduction-band bottom.", "Counting from the valence-band top, the study from r²SCAN's energies, in the same gap, has (+2/+1) at 4.13 eV; (+1/−1) at 4.39 eV; (−1/−2) at 4.68 eV. Not all of that study's levels are settled.", "At a charge of +2, one O atom nearby moves 1.3 Å, to lie between two empty sites, and then has 1 Ta at 1.91 Å and 2 La at 2.60 Å. At a charge of +1, with one unpaired electron and 49% of the atoms' spin on one Ta and one La, its nearest Ta (at first 1.99 Å away) moves about 0.05 Å outwards. At a charge of −1, with one unpaired electron and 64% of the atoms' spin on one Ta, its nearest Ta (at first 1.99 Å away) moves about 0.05 Å inwards. At a charge of −2, its nearest Ta (at first 1.99 Å away) moves about 0.1 Å inwards.", "That near the conduction-band bottom, and at so high a charge, (−1/−2) may not lie in the gap at all, given the error of the correction for the cell's size."]}, "run_times": {"this_property": ["Our DFT code, r²SCAN single point (22 atoms, 36 k-points): 16 s on 4 vCPUs (AMD EPYC).", "Our DFT code, HSE06 single point with band energies (22 atoms, 3×3×3 k-mesh, bands at 4 k-points): 2.4 min on 16 vCPUs (AMD EPYC).", "Our DFT code, r²SCAN single point with band energies (22 atoms, 64 k-points, bands at 4 k-points): 23 s on 4 vCPUs (AMD EPYC).", "Our DFT code, r²SCAN DFPT Γ-point phonons, permittivity and Born charges with their ground state (22 atoms, 36 k-points, further k-points of its own for the field's response): 61 s on 16 vCPUs (AMD EPYC).", "Our DFT code, r²SCAN DFPT Γ-point phonons with their ground state (22 atoms, 128 k-points): 2.0 min on 16 vCPUs (AMD EPYC).", "pydefect, finite-size charge corrections, 18 runs: 2 to 4 s each on 4 vCPUs (AMD EPYC), summing to 52 s.", "Its runs, timed or not, include those on the perfect crystal, and the semilocal search for the defect's structures."]}}